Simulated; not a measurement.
{"formula": "LuNi2B2C", "space_group": "I4/mmm", "property": "sound speeds, the Debye temperature, and rough estimates of the thermal conductivity", "method": {"name": "Christoffel's equation for sound, starting from the crystal as relaxed in vdW-DF-cx", "program": "VASP 6.6.1", "run_in": "vdW-DF-cx", "by_quantity": ["Debye temperature, longitudinal speed of sound, transverse speed of sound: vdW-DF-cx, from the elastic constants"], "in_general": "The elastic constants, from strained cells in the ground state's own method, give the speeds and the Debye temperature. Cahill's model gives the conductivity of a glass, and Slack's formula a rough one for the crystal, with no scattering calculated and the anharmonicity guessed from Poisson's ratio. In our test on 51 measured crystals, with r²SCAN's elastic constants, Slack's was typically off by a factor of 2.6, either way. The ground state's own program gives the stresses. Our own scripts fit the elastic constants to them, and apply the published formulas."}, "structure": {"cell": {"a": 3.44, "c": 10.513}, "sites": [["Lu", "2a", 0, 0, 0], ["Ni", "4d", 0, 0.5, 0.25], ["B", "4e", 0, 0, 0.3581], ["C", "2b", 0, 0, 0.5]], "relaxed_in": "vdW-DF-cx", "starting_structure": "a calculated one from the Materials Project"}, "values": {"longitudinal_sound_speed_of_a_polycrystal_in_km/s": 5.91, "shear_sound_speed_of_a_polycrystal_in_km/s": 2.97, "Debye_mean_of_the_sound_speeds_in_km/s": 3.28, "highest_sound_speed_in_any_direction_in_km/s": 6.63, "lowest_sound_speed_in_any_direction_in_km/s": 2.57, "acoustic_impedance_of_a_polycrystal_in_MRayl": 51.5, "Debye_temperature_from_the_elastic_constants_in_K": 448, "least_lattice_thermal_conductivity_at_300_K_by_Cahill's_model_in_W/(m_K)": 1.17, "lattice_thermal_conductivity_at_300_K_by_Slack's_formula_in_W/(m_K)": null}, "notes_on_the_results": {"notes": ["Sound, from the elastic constants by VASP's vdW-DF-cx: in a polycrystal 5.91 km/s lengthwise and 2.97 in shear, from a bulk modulus of 202 GPa, a shear modulus of 77.0 GPa and a density of 8.70 g/cm³. Its acoustic impedance is 51.5 MRayl.", "The three waves' speeds in km/s are 5.76, 4.17 and 2.57 along a; 6.07, 2.57 and 2.57 along c. Over all directions they range from 2.57 to 6.63.", "Debye temperature: 448 K, from a mean speed of 3.28 km/s, which is over the single crystal's directions and weights the slowest waves most.", "Cahill's model gives 1.17 W/(m K) at 300 K for the conductivity that its lattice would have as a glass, which is roughly the least that it could have.", "In vdW-DF-cx it is a metal, whose electrons carry and scatter heat, so Slack's estimate is left out."]}, "run_times": {"this_calculation": ["The learned potential PET-OMat, finite-difference Hessian to precondition DFT's relaxation, 4 runs (6 atoms): 8 to 9 s each on 4 vCPUs (Intel Xeon), summing to 33 s.", "VASP, vdW-DF-cx relaxation in a fixed cell for the elastic constants, 4 runs (6 atoms, 20×20×20 k-mesh, 3 steps): 31 min to 1.9 h each on 16 vCPUs, summing to 4.6 h.", "Together these used 74 vCPU-hours."]}}